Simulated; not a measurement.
{"formula": "Y2FeNiAl4", "space_group": "Amm2", "property": "Bader charges", "method": {"name": "r²SCAN, with Bader's analysis of the density", "program": "our DFT code", "known_error": "In our tests on over 100 crystals, our DFT code's and VASP's mean charges of an element differed by 0.01 e in the median, and by about 0.3 e at most, in perchlorates, where our DFT code's match a calculation with all the electrons."}, "notes": ["A Bader charge is not an oxidation state: in a salt it's usually smaller, and in an alloy it also counts how the atoms share the space.", "Our own script averages the atoms' charges, and gives any maximum of the density on a bond between two like atoms of a non-metal or metalloid to those atoms.", "Electrons between the atoms, as in an electride, count as an atom's unless the density has a maximum there.", "The remaining notes are on the crystal's structure and ground state.", "r²SCAN puts the magnetic metals Cr, Fe and Co too low in energy beside many of their compounds, so one that has been made can seem unstable, most of all where that element is among its competing phases.", "r²SCAN can give a metal moments that are too large, or that the real one lacks, and can choose the wrong order."], "values": {"mean_charges_e": {"Y": 1.58, "Fe": -2.7, "Ni": -3.03, "Al": 0.64}, "mean_basin_volumes_Å3": {"Y": 16.2, "Fe": 26.8, "Ni": 26.6, "Al": 14.7}}, "structure": {"cell": {"a": 6.969, "b": 4.021, "c": 10.325}, "sites": [["Y", "2a", 0, 0, 0], ["Y", "2b", 0.5, 0, 0.1243], ["Fe", "2a", 0, 0, 0.277], ["Ni", "2b", 0.5, 0, 0.847], ["Al", "4c", 0.2001, 0, 0.7219], ["Al", "4c", 0.3098, 0, 0.4056]], "relaxed_in": "r²SCAN", "starting_structure": "a calculated one from the Open Quantum Materials Database"}, "ground_state": {"method": "r²SCAN", "program": "our DFT code", "energy_above_hull_meV_per_atom": 62, "magnetic_order": "antiferromagnetic"}, "run_times": {"this_property": ["Our DFT code, r²SCAN single point with Bader charges (16 atoms, 300 k-points, spin-polarised): 45 s on 16 vCPUs (AMD EPYC)."]}}